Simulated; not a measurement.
{"material": "amorphous SiO₂/largely crystalline HfO₂ with an oxide layer of 75% P and 25% Dy", "family": "dipole layers between amorphous silica and largely crystalline hafnia", "design": {"dopant": "Dy", "codopant": "P", "share": 75}, "added_cations_1e14_per_cm2": {"Dy": 1.81, "P": 5.44}, "method": "Learned potentials made this structure. NEP89 quenched the two films, and PET-MAD relaxed them, and then, with every mass set to 25 u, melted the middle of the stack at 5000 K, held it at 3200 K for 4.5 ps, cooled it to 1400 K in 9 ps and then to 100 K, and relaxed it. r²SCAN in our DFT code at 500 eV (PAW, Γ point, dipole correction) then relaxed it for up to 12 steps, towards 0.12 eV/Å. Atoms tagged 0 stayed where the potentials put them, and those tagged 2 moved as one body. The undoped stacks' and crystalline oxides' values were calculated beforehand in our DFT code, with the same PAW files. A threshold shift is the vacuum step of a blank, which is the same stack with a layer of HfO₂, less this stack's. The learned potential is poor for open 4f shells, so it melted Y in place of Dy, and only the DFT relaxation tells the two apart. There Dy is trivalent, with its 4f electrons held in the core, so their levels are left out of the gap. In trials with P alone, no chain of bonds joined the silica to the hafnia in 3 of 16 cells. The shift of such a cell is that of two separate faces with the oxide between them, and not of a bonded gate stack.", "check_against_measurements": "This method missed its check: for six elements, differences between mean shifts were 0.32 V off, where 0.25 was allowed and predicting no change gives 0.44. That supports a large change's direction, and not its size. The other quantities are unchecked. Measured with Dy alone, in other stacks: about −0.25 V from a 1 nm cap, of which an unknown share reached the interface (Van Elshocht et al., Journal of Vacuum Science and Technology B 27, 209, 2009). No measured shift was compared for P.", "limits": "There is no silicon channel, gate metal or fixed charge, and the layer was put at the interface by hand. The potentials have no explicit long-range electrostatics. PET-MAD's energies favour large dipoles more than r²SCAN's do, so it probably exaggerates differences between layers. The slab's free faces can set its gap. The melt's height is fixed by an assumed volume for each oxide, which the added thickness mostly repeats.", "note": "This is one small glass. Its step scatters from glass to glass by 0.6 to 1.2 V, depending on the layer, so only the mean of many is a prediction. A state's shares are as our DFT code divides it among the atoms, and another division would give other shares.", "caution": "Some of these results are doubtful; see the notes after them.", "zero_of_the_shifts": "The blank only adds HfO₂ to HfO₂, which should shift nothing, yet its vacuum step lies 0.26 ± 0.05 V from that of the stack with no layer, for an unknown cause. So the zero of these shifts is unsure by about that much, and those from the blank were mostly more negative than the measured ones.", "threshold_shift_of_all_cells_V": {"mean": -0.463, "standard_error": 0.103, "cells": 126, "mean_from_the_stack_with_no_layer": -0.189}, "r2SCAN": {"vacuum_step_hafnia_less_silica_eV": -0.548, "slab_gap_eV": 4.301, "highest_filled_state_shares": {"O": 0.95, "Si": 0.0, "Hf": 0.01, "P": 0.03, "Dy": 0.0}, "lowest_empty_state_shares": {"O": 0.4, "Si": 0.0, "Hf": 0.6, "P": 0.0, "Dy": 0.0}, "threshold_shift_V": -1.037, "largest_force_left_eV_per_angstrom": 0.099, "dopants": {"Dy": {"effective_coordination_number": 4.87, "oxygen_bond_angstrom": 2.231, "share_of_its_oxygens_on_Si": 0.2, "share_of_its_oxygens_on_Hf": 0.3}, "P": {"effective_coordination_number": 3.9, "oxygen_bond_angstrom": 1.533, "share_of_its_oxygens_on_Si": 0.26, "share_of_its_oxygens_on_Hf": 0.43}}, "Si_O_Si_bridges": 44, "oxygens_on_one_Si": 8, "O_O_bonds": 0}, "structure_from_the_learned_potentials": {"cell_angstrom": [10.5, 10.5, 30.0], "elements": "O O Si O O O O Si O O O Si O O O Si O Si Si O O O O O O O Si O Si Si O O O Si O O Si O Si O Si O O O O Si O O Si O Si O O O O Si O O Si O O Si Si O O Si Si O Si Si O O O Hf O Hf O Hf Hf Hf Hf Hf O O O O O Hf O O O O O O O Hf O Hf O Hf O Hf O O Hf O Hf O Hf O O O Hf O O O O Hf O O O O O Hf O Hf Hf O O O Hf O Hf O O O O Hf O Hf O O O O P O O P O O P O O P P O O O O O P O O O O Dy O O Dy O", "tags": "01110110011110011111010011011001010100000110011000001100011110110000110111122212122222121112121122212221112212111122212212121121121111112222212111111111111111111111111111", "positions_angstrom": [[8.967, 6.445, 8.193], [0.818, 4.586, 17.361], [9.57, 2.413, 13.82], [4.631, 6.768, 9.822], [9.405, 0.626, 8.079], [9.091, 6.186, 12.329], [9.247, 4.711, 10.26], [9.169, 3.607, 6.324], [5.308, 5.463, 5.365], [2.807, 3.045, 16.855], [9.034, 8.943, 12.207], [8.294, 7.537, 11.911], [2.297, 7.702, 10.984], [7.286, 8.563, 7.957], [1.901, 3.538, 7.606], [9.822, 10.346, 12.028], [7.147, 0.055, 9.535], [2.088, 4.311, 8.997], [8.782, 10.49, 9.393], [2.674, 9.852, 9.768], [4.008, 9.13, 7.446], [3.712, 4.593, 9.004], [6.119, 5.39, 7.798], [0.86, 5.498, 8.866], [3.241, 9.68, 12.359], [5.17, 0.367, 11.405], [3.455, 10.267, 8.441], [7.115, 4.448, 11.796], [2.191, 9.287, 11.171], [6.698, 5.622, 6.246], [3.082, 10.198, 5.284], [9.341, 0.674, 10.724], [2.336, 0.606, 7.617], [5.587, 7.926, 13.303], [7.866, 4.524, 5.899], [9.474, 3.507, 12.606], [9.377, 0.523, 6.452], [7.292, 7.122, 5.89], [1.704, 3.716, 6.003], [3.676, 7.601, 5.15], [1.979, 0.696, 6.022], [0.85, 9.899, 11.756], [7.057, 7.532, 12.937], [3.804, 6.419, 7.33], [4.608, 0.813, 8.964], [2.947, 3.809, 11.707], [6.408, 2.374, 10.331], [8.884, 2.026, 6.0], [8.414, 7.812, 8.867], [9.402, 3.874, 7.909], [4.685, 5.792, 8.521], [0.396, 0.261, 5.875], [2.021, 3.425, 10.368], [9.622, 0.868, 13.244], [2.661, 4.949, 5.44], [9.754, 5.168, 8.814], [0.123, 4.007, 5.642], [0.294, 2.559, 14.806], [6.119, 3.172, 11.731], [2.313, 3.254, 13.031], [7.811, 7.41, 10.353], [7.172, 8.71, 6.323], [8.744, 4.684, 11.784], [4.548, 3.448, 11.67], [8.358, 9.813, 5.954], [4.127, 9.036, 5.829], [3.829, 6.07, 5.747], [2.122, 2.226, 5.447], [3.621, 6.768, 11.122], [5.853, 0.905, 9.994], [5.762, 9.239, 5.657], [9.439, 8.984, 9.272], [5.76, 3.562, 14.92], [9.22, 3.359, 17.696], [0.177, 2.071, 17.623], [3.92, 9.429, 23.315], [0.418, 5.548, 24.795], [2.167, 1.593, 24.418], [2.275, 1.918, 20.725], [7.415, 4.185, 23.325], [5.646, 3.201, 20.665], [2.168, 6.845, 24.423], [9.158, 5.595, 22.843], [7.42, 7.993, 24.85], [9.156, 0.344, 22.832], [0.418, 7.991, 24.846], [6.384, 8.978, 16.228], [0.417, 4.182, 23.32], [1.821, 0.434, 19.521], [3.905, 9.403, 21.053], [7.441, 9.492, 21.175], [5.671, 8.315, 23.034], [9.155, 3.252, 19.719], [2.167, 5.594, 22.84], [0.485, 9.232, 21.274], [9.09, 5.161, 20.685], [7.415, 2.74, 24.848], [7.417, 9.431, 23.315], [9.164, 3.069, 23.031], [9.054, 1.671, 20.933], [9.167, 8.315, 23.031], [0.416, 9.43, 23.317], [7.412, 0.298, 24.789], [9.286, 0.333, 19.532], [5.007, 5.852, 18.575], [3.03, 5.306, 18.017], [9.163, 1.594, 24.417], [5.666, 3.068, 23.034], [2.408, 5.414, 20.684], [5.669, 5.597, 22.842], [0.489, 4.726, 21.211], [5.534, 4.012, 18.921], [0.065, 0.168, 17.83], [2.842, 8.859, 18.142], [3.919, 0.295, 24.788], [2.169, 3.065, 23.028], [0.418, 2.738, 24.841], [9.255, 8.883, 20.374], [5.665, 0.345, 22.83], [3.918, 7.99, 24.846], [7.343, 4.306, 21.258], [2.168, 8.315, 23.031], [8.756, 7.046, 20.412], [5.669, 6.844, 24.428], [1.79, 10.446, 16.457], [7.166, 0.36, 17.018], [5.666, 1.591, 24.418], [0.451, 1.961, 21.384], [6.964, 1.659, 20.802], [0.41, 0.298, 24.788], [5.704, 10.471, 20.54], [6.114, 10.341, 18.654], [2.162, 8.994, 20.089], [1.577, 6.998, 19.845], [9.259, 5.429, 18.575], [0.113, 8.778, 18.747], [7.414, 5.548, 24.805], [9.166, 6.845, 24.427], [3.914, 2.737, 24.848], [3.918, 4.182, 23.322], [2.165, 0.342, 22.835], [6.54, 2.158, 12.963], [3.918, 5.547, 24.797], [4.18, 6.367, 20.225], [2.517, 9.109, 16.667], [5.15, 7.379, 14.765], [4.55, 7.358, 12.274], [8.268, 6.053, 17.456], [8.162, 4.832, 16.547], [4.675, 7.254, 17.123], [2.178, 4.016, 17.809], [5.462, 9.557, 13.419], [2.083, 3.503, 19.311], [4.466, 0.028, 12.74], [6.634, 2.442, 14.546], [2.965, 5.422, 11.621], [3.908, 9.262, 15.9], [9.082, 7.191, 16.89], [6.38, 1.107, 15.271], [1.733, 7.935, 16.127], [5.128, 8.211, 16.078], [6.968, 6.435, 18.152], [4.36, 1.558, 20.536], [8.2, 2.657, 14.708], [4.014, 1.107, 13.644], [0.642, 6.868, 17.74], [3.747, 3.914, 21.263], [9.008, 10.255, 16.768], [2.373, 2.207, 14.845], [7.724, 2.147, 17.583]]}, "structure_after_r2SCAN": {"cell_angstrom": [10.5, 10.5, 30.0], "elements": "O O Si O O O O Si O O O Si O O O Si O Si Si O O O O O O O Si O Si Si O O O Si O O Si O Si O Si O O O O Si O O Si O Si O O O O Si O O Si O O Si Si O O Si Si O Si Si O O O Hf O Hf O Hf Hf Hf Hf Hf O O O O O Hf O O O O O O O Hf O Hf O Hf O Hf O O Hf O Hf O Hf O O O Hf O O O O Hf O O O O O Hf O Hf Hf O O O Hf O Hf O O O O Hf O Hf O O O O P O O P O O P O O P P O O O O O P O O O O Dy O O Dy O", "tags": "01110110011110011111010011011001010100000110011000001100011110110000110111122212122222121112121122212221112212111122212212121121121111112222212111111111111111111111111111", "positions_angstrom": [[8.967, 6.445, 8.193], [1.097, 4.776, 17.512], [9.669, 2.428, 13.8], [4.662, 6.756, 9.839], [9.405, 0.626, 8.079], [9.153, 6.185, 12.313], [9.257, 4.704, 10.251], [9.169, 3.607, 6.324], [5.308, 5.463, 5.365], [3.012, 3.207, 16.87], [9.082, 8.938, 12.201], [8.343, 7.531, 11.913], [2.359, 7.707, 11.022], [7.286, 8.563, 7.957], [1.901, 3.538, 7.606], [9.865, 10.345, 12.032], [7.153, 0.055, 9.542], [2.086, 4.306, 9.007], [8.789, 10.488, 9.396], [2.697, 9.839, 9.774], [4.008, 9.13, 7.446], [3.707, 4.598, 8.991], [6.119, 5.39, 7.798], [0.86, 5.498, 8.866], [3.291, 9.694, 12.377], [5.172, 0.422, 11.404], [3.455, 10.267, 8.441], [7.176, 4.44, 11.813], [2.24, 9.29, 11.194], [6.698, 5.622, 6.246], [3.082, 10.198, 5.284], [9.368, 0.657, 10.723], [2.336, 0.606, 7.617], [5.654, 7.941, 13.326], [7.866, 4.524, 5.899], [9.583, 3.508, 12.571], [9.377, 0.523, 6.452], [7.292, 7.122, 5.89], [1.704, 3.716, 6.003], [3.676, 7.601, 5.15], [1.979, 0.696, 6.022], [0.892, 9.903, 11.753], [7.11, 7.516, 12.937], [3.804, 6.419, 7.33], [4.608, 0.813, 8.964], [2.993, 3.804, 11.716], [6.437, 2.386, 10.319], [8.884, 2.026, 6.0], [8.414, 7.812, 8.867], [9.402, 3.874, 7.909], [4.685, 5.792, 8.521], [0.396, 0.261, 5.875], [2.051, 3.42, 10.381], [9.671, 0.875, 13.242], [2.661, 4.949, 5.44], [9.754, 5.168, 8.814], [0.123, 4.007, 5.642], [0.395, 2.559, 14.788], [6.167, 3.175, 11.733], [2.393, 3.248, 13.053], [7.83, 7.419, 10.36], [7.172, 8.71, 6.323], [8.802, 4.677, 11.788], [4.597, 3.462, 11.653], [8.358, 9.813, 5.954], [4.127, 9.036, 5.829], [3.829, 6.07, 5.747], [2.122, 2.226, 5.447], [3.673, 6.763, 11.162], [5.862, 0.922, 9.988], [5.762, 9.239, 5.657], [9.446, 8.981, 9.254], [5.905, 3.728, 14.819], [9.465, 3.538, 17.764], [0.41, 2.248, 17.621], [4.264, 9.664, 23.394], [0.763, 5.783, 24.874], [2.511, 1.828, 24.498], [2.593, 2.083, 20.802], [7.76, 4.42, 23.404], [5.983, 3.431, 20.755], [2.513, 7.08, 24.502], [9.502, 5.83, 22.922], [7.764, 8.228, 24.929], [9.5, 0.579, 22.911], [0.762, 8.226, 24.925], [6.585, 9.177, 16.221], [0.762, 4.417, 23.4], [2.117, 0.632, 19.603], [4.221, 9.631, 21.115], [7.768, 9.718, 21.261], [6.015, 8.55, 23.113], [9.496, 3.463, 19.786], [2.511, 5.829, 22.919], [0.839, 9.424, 21.351], [9.42, 5.379, 20.742], [7.76, 2.975, 24.927], [7.762, 9.666, 23.394], [9.509, 3.304, 23.11], [9.384, 1.901, 21.02], [9.511, 8.55, 23.11], [0.761, 9.665, 23.396], [7.757, 0.533, 24.868], [9.613, 0.544, 19.639], [5.292, 6.052, 18.603], [3.362, 5.445, 18.036], [9.508, 1.829, 24.496], [6.01, 3.303, 23.113], [2.73, 5.621, 20.763], [6.014, 5.832, 22.921], [0.822, 4.956, 21.271], [5.888, 4.241, 19.014], [0.275, 0.351, 17.888], [3.073, 9.132, 18.162], [4.264, 0.53, 24.867], [2.514, 3.3, 23.108], [0.762, 2.973, 24.92], [9.583, 9.094, 20.49], [6.009, 0.58, 22.909], [4.263, 8.224, 24.925], [7.693, 4.526, 21.336], [2.512, 8.55, 23.11], [9.076, 7.262, 20.454], [6.014, 7.079, 24.507], [1.99, 10.636, 16.444], [7.368, 0.558, 17.064], [6.01, 1.826, 24.497], [0.781, 2.199, 21.488], [7.296, 1.882, 20.88], [0.754, 0.532, 24.867], [6.029, 10.698, 20.629], [6.396, 10.539, 18.732], [2.49, 9.198, 20.141], [1.909, 7.198, 19.886], [9.477, 5.626, 18.619], [0.384, 8.974, 18.826], [7.759, 5.783, 24.884], [9.511, 7.08, 24.506], [4.259, 2.972, 24.927], [4.262, 4.416, 23.401], [2.509, 0.577, 22.914], [6.589, 2.159, 12.967], [4.262, 5.782, 24.876], [4.485, 6.616, 20.235], [2.734, 9.313, 16.686], [5.305, 7.5, 14.846], [4.588, 7.323, 12.348], [8.553, 6.234, 17.445], [8.483, 4.999, 16.549], [4.89, 7.521, 17.225], [2.468, 4.179, 17.875], [5.551, 9.579, 13.37], [2.428, 3.66, 19.375], [4.516, 0.049, 12.75], [6.729, 2.546, 14.53], [2.995, 5.417, 11.622], [4.111, 9.455, 15.9], [9.397, 7.354, 16.892], [6.45, 1.279, 15.354], [1.956, 8.12, 16.188], [5.327, 8.407, 16.112], [7.23, 6.644, 18.071], [4.693, 1.796, 20.647], [8.298, 2.72, 14.661], [4.079, 1.11, 13.678], [0.904, 7.061, 17.822], [4.107, 4.192, 21.342], [9.203, 10.416, 16.868], [2.481, 2.266, 14.92], [7.962, 2.337, 17.634]]}, "notes_on_the_results": {"known_limit": "Where our DFT code holds a lanthanide's 4f shell in the core, it uses pslibrary's PAW files with an added f projector. That projector was set by agreement with VASP, so a repeat in VASP isn't wholly independent. "}, "run_times": ["melt and quench of 2 cells with the learned potential PET-MAD, 64 runs (170 atoms): 3,767 to 6,128 s each on 4 vCPUs (AMD EPYC).", "r²SCAN relaxation in our DFT code, 128 runs (170 atoms): 126 to 942 s each on 16 vCPUs (AMD EPYC, Intel Xeon).", "HSE06 single point in our DFT code, 4 runs (170 atoms): 458 to 932 s each on 16 vCPUs (AMD EPYC, Intel Xeon)."]}